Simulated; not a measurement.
{"formula": "LiMnSb", "space_group": "P4/nmm", "property": "phonon spectrum", "method": {"name": "harmonic phonons by finite displacements in r²SCAN", "program": "The DFT code for the forces and phonopy 4.13 for the interpolation, with our own scripts for the force constants and sums", "known_error": "In our tests of r²SCAN on magnetic insulators, mostly with a U, the highest optical frequency at Γ, without any longitudinal shift, was typically 1% from the measured one and at worst 35% (17 crystals), and the entropy, which lacks the spins' part, up to 22% too low (4)."}, "notes": ["The force constants are from frozen waves at 6 distinct wavevectors, on a superlattice that is at least 9 Å across.", "The LO–TO splitting is from Born charges and ε∞ found by perturbation theory with PBEsol+U, on the crystal as relaxed in PBEsol+U, with a U of 3.9 eV on Mn, so the longitudinal modes and the highest frequency are less sure than the rest.", "The optical frequencies at Γ are without the shift of the longitudinal modes.", "On a superlattice under 10 Å across the displacements may be off by 5% or more, since it has few of the long waves on which they rest.", "The sums over the modes are given whether or not the crystal survives to each temperature, and leave out anharmonicity, thermal expansion and the spins' part.", "An instability between the calculated wavevectors could be missed, as could a weak one to a uniform strain.", "The Debye temperature is that of a Debye spectrum with the same mean frequency, and can lie far from the usual one, which rests on the sound waves.", "The dispersion's lines are in the reciprocal axes of the conventional cell, and run from Γ up to the wave that doubles the primitive cell. A point with * is interpolated, which is least sure for the lowest branches, and can make a real mode imaginary. At ζ = 0 the longitudinal modes have their shift for that direction. On a superlattice under 10 Å across, a low mode with * can be off by half or more, as one was in our test of HfVGe.", "The values leave out spin–orbit coupling.", "The remaining notes are on the crystal's structure and ground state.", "r²SCAN can choose the wrong magnetic order, or give one to a crystal that really has none."], "caution": "The crystal's structure or ground state is in some doubt; see the notes after the results.", "structure": {"origin_choice": 2, "cell": {"a": 4.522, "c": 6.615}, "sites": [["Li", "2a", 0.75, 0.25, 0], ["Mn", "2b", 0.75, 0.25, 0.5], ["Sb", "2c", 0.25, 0.25, 0.2597]], "relaxed_in": "r²SCAN", "starting_structure": "a calculated one from the Materials Project"}, "values": {"has_imaginary_modes": false, "highest_frequency_cm-1": 350, "optical_frequencies_at_gamma_cm-1": [74, 74, 134, 147, 169, 169, 178, 178, 202, 243, 243, 268, 304, 304, 308], "highest_longitudinal_frequency_at_gamma_cm-1": 344, "frequencies_at_zone_boundary_cm-1": {"Z": [45, 45, 64, 64, 70, 117, 149, 172, 172, 173, 173, 211, 242, 242, 267, 302, 302, 350], "R": [54, 54, 54, 54, 119, 119, 162, 162, 174, 174, 194, 194, 275, 275, 277, 277, 293, 293], "X": [60, 60, 74, 74, 110, 110, 157, 157, 171, 171, 190, 190, 274, 274, 277, 277, 291, 291], "M": [70, 70, 79, 79, 129, 129, 143, 143, 163, 163, 199, 199, 228, 228, 278, 278, 333, 333], "A": [81, 81, 85, 85, 116, 116, 143, 143, 173, 173, 198, 198, 228, 228, 275, 275, 326, 326]}, "dispersion_cm-1": {"(ζ, 0, 0)": {"ζ = 0": [0, 0, 0, 74, 74, 134, 147, 169, 175, 178, 178, 202, 243, 268, 270, 304, 304, 308], "ζ = 1/8*": [19, 20, 35, 73, 79, 131, 147, 169, 177, 177, 178, 201, 245, 264, 275, 302, 302, 306], "ζ = 1/4*": [36, 41, 64, 71, 91, 123, 147, 169, 173, 176, 183, 197, 252, 264, 281, 296, 296, 302], "ζ = 3/8*": [50, 59, 67, 79, 103, 115, 150, 166, 170, 174, 187, 193, 263, 268, 286, 286, 287, 296], "ζ = 1/2": [60, 60, 74, 74, 110, 110, 157, 157, 171, 171, 190, 190, 274, 274, 277, 277, 291, 291]}, "(ζ, ζ, 0)": {"ζ = 0": [0, 0, 0, 74, 74, 134, 147, 169, 175, 178, 178, 202, 243, 268, 270, 304, 304, 308], "ζ = 1/8*": [28, 30, 47, 77, 80, 128, 144, 168, 174, 178, 182, 200, 239, 272, 278, 294, 303, 308], "ζ = 1/4*": [52, 55, 79, 81, 96, 119, 140, 165, 167, 176, 191, 195, 232, 268, 277, 293, 299, 317], "ζ = 3/8*": [67, 68, 79, 83, 115, 124, 140, 153, 165, 168, 197, 197, 228, 240, 278, 282, 323, 328], "ζ = 1/2": [70, 70, 79, 79, 129, 129, 143, 143, 163, 163, 199, 199, 228, 228, 278, 278, 333, 333]}, "(0, 0, ζ)": {"ζ = 0": [0, 0, 0, 74, 74, 134, 147, 169, 169, 178, 178, 213, 243, 243, 268, 304, 304, 344], "ζ = 1/8*": [15, 15, 24, 73, 73, 133, 147, 169, 169, 177, 177, 213, 243, 243, 268, 304, 304, 345], "ζ = 1/4*": [29, 29, 45, 70, 70, 127, 148, 170, 170, 176, 176, 212, 243, 243, 267, 303, 303, 347], "ζ = 3/8*": [40, 40, 62, 66, 66, 121, 148, 171, 171, 175, 175, 212, 242, 242, 267, 303, 303, 349], "ζ = 1/2": [45, 45, 64, 64, 70, 117, 149, 172, 172, 173, 173, 211, 242, 242, 267, 302, 302, 350]}}, "density_of_states": {"bin_width_cm-1": 20, "percent_of_modes": [0, 1, 6, 12, 4, 5, 4, 7, 15, 9, 1, 3, 4, 9, 8, 7, 2, 0]}, "mean_frequency_cm-1": 178, "mean_frequency_by_element_cm-1": {"Li": 275, "Mn": 149, "Sb": 110}, "debye_temperature_of_the_mean_frequency_K": 341, "widest_gap_cm-1": 15, "branch_groups": [{"branches": 12, "range_cm-1": [0, 213], "kinetic_energy_percent": {"Mn": 49, "Sb": 49}}, {"branches": 6, "range_cm-1": [228, 350], "kinetic_energy_percent": {"Li": 96}}], "zero_point_energy_meV_per_atom": 33.1, "vibrational_free_energy_meV_per_atom": {"50 K": 32, "100 K": 28, "200 K": 9, "298 K": -20, "600 K": -154, "1000 K": -390}, "vibrational_entropy_J_per_K_mol_atoms": {"50 K": 4.0, "100 K": 11.6, "200 K": 24.4, "298 K": 33.4, "600 K": 50.1, "1000 K": 62.7}, "isochoric_heat_capacity_J_per_K_mol_atoms": {"50 K": 7.1, "100 K": 15.0, "200 K": 21.4, "298 K": 23.2, "600 K": 24.5, "1000 K": 24.8}, "isochoric_specific_heat_at_298_K_J_per_g_K": 0.379, "mean_on_site_force_constant_N_per_m": {"Li": 32, "Mn": 80, "Sb": 109}, "rms_displacement_along_one_axis_at_298_K_Å": {"Li": 0.146, "Mn": 0.112, "Sb": 0.104}, "rms_displacement_along_one_axis_at_0_K_Å": {"Li": 0.097, "Mn": 0.05, "Sb": 0.04}, "rms_displacement_by_axis_at_298_K_Å": {"Li": {"c": 0.146, "perpendicular to c": 0.146}, "Mn": {"c": 0.117, "perpendicular to c": 0.11}, "Sb": {"c": 0.105, "perpendicular to c": 0.104}}}, "ground_state": {"method": "r²SCAN", "program": "dft", "energy_above_hull_meV_per_atom": 20, "magnetic_order": "antiferromagnetic"}, "notes_on_the_results": {"notes": ["The zone's boundary is listed only where a wave doubles the cell. The softest mode there has 64% of its kinetic energy on Sb and 35% on Mn, and moves the atoms mostly perpendicular to c.", "The forces are those of its calculated antiferromagnetic order at 0 K.", "The remaining notes are on the crystal's structure and ground state.", "The crystal lies 20 meV per atom above another structure of this formula, one from our own calculations in space group P4/nmm too but with its atoms arranged differently.", "Without a U, the gap in r²SCAN of a compound with moments on an open d shell can be several times too narrow."]}, "run_times": {"this_property": ["r²SCAN single point, 19 runs (spin-polarised): from 7 s (12 atoms, 256 k-points) to 63 s (24 atoms, 128 k-points) on 16 vCPUs (AMD EPYC), summing to 12 min.", "PBEsol+U single point, 2 runs (12 atoms, spin-polarised): 8 s (32 k-points) and 11 s (128 k-points) on 4 vCPUs (AMD EPYC).", "PBEsol+U relaxation (12 atoms, 100 k-points, spin-polarised, 7 steps): 8 s on 16 vCPUs (Intel Xeon).", "PBEsol+U single point with band energies (12 atoms, 128 k-points, bands at 66 k-points, spin-polarised): 13 s on 16 vCPUs (AMD EPYC).", "PBEsol+U single point with band energies (12 atoms, 128 k-points, bands at 6 k-points, spin-polarised): 12 s on 4 vCPUs (AMD EPYC).", "PBEsol+U DFPT permittivity and Born charges with their ground state (12 atoms, 100 k-points, further k-points of its own for the field's response, spin-polarised): 52 s on 16 vCPUs (AMD EPYC).", "phonopy, phonon spectrum and thermal properties from given force constants (6 atoms): 2 s on 4 vCPUs (AMD EPYC).", "phonopy, phonon density of states from given force constants (6 atoms): 2 s on 4 vCPUs (AMD EPYC).", "phonopy, phonon dispersion from given force constants (6 atoms): 2 s on 4 vCPUs (AMD EPYC).", "Together these used 3.6 vCPU-hours."]}}